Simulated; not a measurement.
{"formula": "Ta2Ni3Si", "space_group": "P6_3/mmc", "property": "magnetic ground state among collinear orders", "method": {"name": "r²SCAN", "program": "dft", "known_error": "On metals of V to Ni other than oxides and halides in our tests, it told rightly whether a magnet has a net moment or is an antiferromagnet in 82 of 96, made strong magnets' net moments 14% too large on average, and gave moments to 13 of 22 that have no magnetic order. Its competing phases and elements may have used any of our builds. Put on one zero, their energies agreed within 0.13 meV per atom in nine of ten, but about one magnetic run in fifty ended in another state."}, "notes": ["The moments are spins alone, and a site's is that within a sphere whose radius is about 0.4 of its atom's shortest bond.", "The values with spin–orbit coupling rest on a further run, with no atom moved and the spins started along c. All the others leave it out.", "The polarisation is averaged over about 0.1 eV.", "Moments that are too large can reverse the polarisation's sign, as they do in iron.", "In our tests r²SCAN made most magnetic metals' net moments too large, a few by over half. A weak moment can be several times too large, and even a large one may not be real."], "caution": "Some of these results are doubtful; see the notes after them.", "values": {"magnetic_order": "ferromagnetic", "kind_of_order_is_decided_in_this_method": true, "net_moment_μB_per_formula_unit": 2.88, "magnetisation_T": 0.44, "site_moments_μB": {"Ta": 0.45, "Ni": 0.57}, "spin_polarisation_at_fermi_level_percent": 5, "with_spin_orbit": {"sizes_of_spin_moments_μB": {"Ta": 0.44, "Ni": 0.56}, "net_spin_moment_μB_per_formula_unit": 2.83}, "without_it_on_the_same_k_points": {"sizes_of_spin_moments_μB": {"Ta": 0.46, "Ni": 0.57}, "net_spin_moment_μB_per_formula_unit": 2.88}, "list_of_orders": [{"order": "parallel spins", "energy_meV_per_magnetic_atom": 0}, {"order": "spins opposed in none of the Ni–Ni pairs at 2.39 Å and half of the Ni–Ta pairs at 2.75 Å", "energy_meV_per_magnetic_atom": 16.9}, {"order": "spins opposed in none of the Ni–Ni pairs at 2.39 Å and all of the Ni–Ta pairs at 2.75 Å (0.3 μB on Ta and 0.4 μB on Ni)", "energy_meV_per_magnetic_atom": 28}]}, "structure": {"cell": {"a": 4.832, "c": 7.614}, "sites": [["Ta", "4f", "1/3", "2/3", 0.0623], ["Ni", "6h", 0.8313, 0.6626, 0.25], ["Si", "2a", 0, 0, 0]], "relaxed_in": "r²SCAN", "starting_structure": "a calculated one from the Materials Project"}, "ground_state": {"method": "r²SCAN", "program": "dft", "energy_above_hull_meV_per_atom": 19}, "notes_on_the_results": {"notes": ["By their coarse meshes of k-points, the list's energies can be several meV off.", "This is the lowest state found from 12 collinear starts. The list's distances and energies, per Ta or Ni atom, are from rougher runs with fewer k-points, on the structure relaxed from parallel spins. With the two compared states relaxed and with the full k-points, the best other state lies 17.2 meV per Ta or Ni atom higher. The list leaves out further states, from +28 up."]}}